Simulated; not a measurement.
{"formula": "SiSe2", "space_group": "I4/mcm", "property": "point defect", "of": {"defect": "Se on Si's site"}, "method": {"name": "r²SCAN+rVV10 supercell at one k-point, searched from several starting structures in PBEsol, corrected for its size, and set against HSE06's band edges", "program": "VASP 6.6.1, with our DFT code for the band edges and the permittivity, and pydefect 0.10.1 for the correction"}, "notes": ["Charges from +2 to −2 were calculated, in a supercell of 48 atoms whose images lie 11.8 Å apart. There, at one mean-value k-point, away from Γ, VASP relaxed 13 defect structures with PBEsol, and then, with r²SCAN+rVV10, the best at each charge that the defect held. A relaxation stops, often at its first step in the second functional, once it is predicted to gain under 4 meV more in the first or 8 meV in the second, and that gain is counted. One that runs out of steps may have up to 50 meV left. The size correction (after Kumagai and Oba) uses a static permittivity of 4.2 to 9.0 by axis.", "The remaining notes are on the crystal's structure and ground state.", "The gap in r²SCAN+rVV10 is typically 20 to 30% too narrow, by our tests."], "caution": "Some of these results are doubtful; see the notes after them.", "structure": {"cell": {"a": 7.822, "c": 5.91}, "sites": [["Si", "4b", 0, 0.5, 0.25], ["Se", "8h", 0.1573, 0.6573, 0]], "relaxed_in": "r²SCAN+rVV10", "starting_structure": "a calculated one from the Materials Project"}, "values": {"host_band_gap_eV": 2.5, "stable_charges": [0, -1, -2], "further_charges_may_be_stable": true, "transition_levels": [{"charges": "0/-1", "above_valence_band_eV": 1.64, "below_conduction_band_eV": 0.86}, {"charges": "-1/-2", "above_valence_band_eV": 2.15, "below_conduction_band_eV": 0.35}], "formation_energy_with_fermi_level_at_valence_band_top_eV": {"0": 1.65, "-1": 3.29, "-2": 5.44}, "formation_energy_with_fermi_level_in_mid_gap_eV": 1.65, "growth_for_these_energies": {"favours_the_defect": "most", "chemical_potentials_from_elements_at_0_K_eV": {"Se": 0.0, "Si": -1.42}, "in_equilibrium_with": ["elemental Se"]}, "opposite_growth": {"chemical_potentials_from_elements_at_0_K_eV": {"Se": -0.71, "Si": 0.0}, "in_equilibrium_with": ["elemental Si"], "adds_to_formation_energy_eV": 2.13}, "unpaired_electrons": {"0": 0, "-1": 1, "-2": 0}, "capture_of_a_carrier": {"charge_before": -1, "captures": "hole", "zero_phonon_line_eV": 1.64, "relaxation_energy_eV": 0.82, "mean_phonon_energy_meV": 14, "huang_rhys_factor": 60.5, "classical_barrier_to_nonradiative_capture_eV": 0.2, "emission_peak_if_radiative_eV": 0.82, "emission_width_at_300_K_eV": 0.49}}, "ground_state": {"method": "r²SCAN+rVV10", "program": "our DFT code", "energy_above_hull_meV_per_atom": 30, "magnetic_order": "none"}, "notes_on_the_results": {"notes": ["Aligned by the mean electrostatic potential, HSE06's valence-band top lies 0.35 eV below r²SCAN+rVV10's, and its conduction-band bottom 0.25 eV above r²SCAN+rVV10's, whose gap is 1.90 eV with the supercell's settings. Unless it is said below, a deep level stays put while those edges move, so its depth changes by that edge's shift.", "At a charge of 0, it has 4 Se at 2.44 to 2.63 Å, where Si had 4 Se at 2.28 Å. At a charge of −1, with one unpaired electron and 85% of the atoms' spin on two Se, it has 3 Se at 2.37 to 2.78 Å, where Si had 4 Se at 2.28 Å (of which 1 Se is now 3.05 Å away), and lies 0.7 Å off the site, and one Se atom has moved 1.0 Å away from the defect's site. At a charge of −2, it has 3 Se at 2.40 to 2.92 Å, where Si had 4 Se at 2.28 Å (of which 1 Se is now 3.75 Å away), and lies 1.1 Å off the site, and 3 Se atoms have moved 0.9 to 1.0 Å off their sites.", "At a charge of −1 the defect can capture a hole from the valence-band top, which frees 1.64 eV. The atoms then move, by 15.3 amu^½ Å in mass-weighted distance, and give 0.82 eV to phonons, so the emission peaks at 0.82 eV. Of that relaxation, 0.08 eV is the correction for the cell's size, mostly for the ions' polarisation beyond it. The motion and its forces are only those within the cell. By the forces that set off that motion, the phonons' mean energy is 14 meV, and so the Huang–Rhys factor is 61. That makes the band 0.25 eV wide at half its height in the cold, and 0.49 eV at 300 K. The two states' parabolas cross 0.20 eV up, which is the classical barrier to capture without light. Any error in HSE06's gap passes into these energies. Stiff modes rule the phonons' mean energy, so the Huang–Rhys factor is a lower bound. In our tests in GaN, this method's emission peaks were 0.15 to 0.9 eV too low.", "By a count of its electrons it could be a donor, but no run at a positive charge gave a state that is counted. r²SCAN's valence band lies above HSE06's, and may cover a donor level. So any level near that band may be wrong, and a positive charge may be stable.", "Only the nearest neighbours are listed, so longer bonds may be left out. HSE06 often makes so wide a gap too narrow, by a few tenths of an eV or, in the widest, by over 2 eV, so levels may lie further from one edge or both than is given, and one just inside the true gap may be missed. The edges' error also passes into the formation energies of charged states, and of those with a shallow or localised carrier.", "The remaining notes are on the crystal's structure and ground state.", "The crystal lies 30 meV per atom above another structure of this formula, one built by analogy with a form of SiS₂, in space group P2_1/c, whose strongest bonds, judged by their lengths, form layers."], "on_the_method": {"known_error": "This sort of defect wasn't checked systematically, but donors' levels deeper than 0.1 eV were 0.4 eV from measured ones on average, and anion vacancies' 0.6 eV; formation energies were 0.5 eV off for Schottky and Frenkel pairs, nearly all in halides, and a like calculation of neutral oxygen vacancies was 0.8 eV off."}}, "run_times": {"this_property": ["Our DFT code, r²SCAN single point, 2 runs (6 atoms): 5 s (45 k-points) and 7 s (256 k-points) on 4 vCPUs (AMD EPYC).", "Our DFT code, r²SCAN single point with band energies, 3 runs (6 atoms, 45 k-points): from 5 s (bands at 25 k-points) to 10 s (bands at 60 k-points) on 4 vCPUs (AMD EPYC), summing to 22 s.", "Our DFT code, HSE06 single point with band energies (6 atoms, 45 k-points, bands at 3 k-points): 19 s on 16 vCPUs (Intel Xeon).", "Our DFT code, r²SCAN single point with band energies (6 atoms, 5×5×5 k-mesh, bands at 4 k-points): 5 s on 4 vCPUs (Intel Xeon).", "Our DFT code, r²SCAN DFPT Γ-point phonons, permittivity and Born charges with their ground state (6 atoms, 96 k-points, further k-points of its own for the field's response): 21 s on 16 vCPUs (Intel Xeon).", "pydefect, finite-size charge corrections, 13 runs: 2 s each on 4 vCPUs (Intel Xeon), summing to 26 s.", "Its runs, timed or not, include those on the perfect crystal, and any on an element, but not those behind its hull of competing phases."]}}